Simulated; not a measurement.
{"formula": "Gd3Cu3Sb4", "space_group": "I-43d", "property": "lattice thermal conductivity", "of": {"temperature_K": 600}, "method": {"name": "the phonons' Boltzmann equation with three-phonon, four-phonon and isotope scattering but none by spins, and wave-like tunnelling between branches, on forces from r²SCAN", "program": "The DFT code, phono3py 4.13 and FourPhonon 1.3, with our own scripts for the force constants", "known_error": "In our test of r²SCAN near 300 K on 44 crystals that are bonded in three dimensions, it lay typically 13% above single crystals' measured values and 50% above polycrystals', and one in ten was off by a factor of 2. None of those was a metal or a magnet, or held hydrogen."}, "notes": ["The crystal is taken as perfectly ordered, and any mixing of its elements on one kind of site, as in a solid solution, would usually lower the conductivity, and greatly if their masses differ widely.", "The conductivity is a mean over directions, for the perfect lattice as it is at 0 K, whether or not that survives to this temperature.", "The strongest bonds set the cubic forces' share, which says little of a loosely held atom.", "The carriers' medians are weighted by the heat that each mode carries, and that of the free path needn't be the product of the other two. These medians follow whichever modes still carry the heat, so more scattering can raise them.", "Branches are counted from the lowest at each wavevector.", "The phonons' mesh has 343 wavevectors, and a listed mode's share of the heat is that of all its equivalent wavevectors together. The modes nearest Γ also stand for the longer waves that the mesh misses, so their shares, and those of the lowest frequencies, depend on the mesh.", "Tunnelling between branches is in the conductivity, and is left out of the shares of the heat and of the medians.", "The heat capacity and the diffusivity too are the vibrations' alone.", "Wavevectors q are in the reciprocal axes of the conventional cell.", "The values leave out spin–orbit coupling.", "The remaining notes are on the crystal's structure and ground state.", "r²SCAN can choose the wrong magnetic order, or give one to a crystal that really has none."], "caution": "Some of these results are doubtful; see the notes after them.", "structure": {"cell": {"a": 9.616}, "sites": [["Gd", "12a", 0.375, 0, 0.25], ["Cu", "12b", 0.875, 0, 0.25], ["Sb", "16c", 0.0784, 0.0784, 0.0784]], "relaxed_in": "r²SCAN", "starting_structure": "a calculated one from the Materials Project"}, "values": {"conductivity_W_per_m_K": 1.2, "isotopically_pure_conductivity_W_per_m_K": 1.2, "conductivity_in_100_nm_grains_W_per_m_K": 0.98, "frequency_below_which_heat_is_carried_in_100_nm_grains_cm-1": {"50%": 42, "90%": 115}, "percent_of_heat_by_the_lowest_three_branches_in_100_nm_grains": 70, "lattice_thermal_diffusivity_mm2_per_s": 0.66, "isochoric_heat_capacity_MJ_per_m3_K": 1.85, "heat_carriers": {"median_free_path_nm": 19, "median_speed_km_per_s": 2.2, "median_lifetime_ps": 6.9, "percent_of_heat_capacity_that_carries_half_the_heat": 0.5}, "frequency_below_which_heat_is_carried_cm-1": {"50%": 36, "90%": 109}, "percent_of_heat_by_frequency_cm-1": {"0 to 20": 21, "20 to 40": 31, "40 to 60": 24, "60 to 80": 7, "80 to 100": 5, "100 to 120": 5, "120 to 140": 5, "over 140": 2}, "percent_of_heat_by_branch": {"1": 25, "2": 24, "3": 27, "4": 1, "5": 0, "6": 0, "7 to 60": 21}, "modes_that_carry_the_most_heat": [{"branch": 3, "at": "q = (1/7, 1/7, 0)", "equivalent_wavevectors": 12, "frequency_cm-1": 29, "speed_km_per_s": 4.0, "lifetime_ps": 15, "percent_of_heat": 13.7}, {"branch": 1, "at": "q = (1/7, 1/7, 0)", "equivalent_wavevectors": 12, "frequency_cm-1": 17, "speed_km_per_s": 2.4, "lifetime_ps": 36, "percent_of_heat": 11.8}, {"branch": 2, "at": "q = (1/7, 1/7, 0)", "equivalent_wavevectors": 12, "frequency_cm-1": 17, "speed_km_per_s": 2.4, "lifetime_ps": 28, "percent_of_heat": 9.3}, {"branch": 3, "at": "q = (2/7, 1/7, 1/7)", "equivalent_wavevectors": 24, "frequency_cm-1": 49, "speed_km_per_s": 3.7, "lifetime_ps": 5.4, "percent_of_heat": 6.1}, {"branch": 2, "at": "q = (2/7, 1/7, 1/7)", "equivalent_wavevectors": 24, "frequency_cm-1": 29, "speed_km_per_s": 2.2, "lifetime_ps": 11, "percent_of_heat": 4.5}, {"branch": 1, "at": "q = (2/7, 1/7, 1/7)", "equivalent_wavevectors": 24, "frequency_cm-1": 29, "speed_km_per_s": 2.2, "lifetime_ps": 8.7, "percent_of_heat": 3.5}, {"branch": 3, "at": "q = (2/7, 0, 0)", "equivalent_wavevectors": 6, "frequency_cm-1": 40, "speed_km_per_s": 3.8, "lifetime_ps": 9.3, "percent_of_heat": 3.3}, {"branch": 2, "at": "q = (3/7, 2/7, 1/7)", "equivalent_wavevectors": 48, "frequency_cm-1": 42, "speed_km_per_s": 1.9, "lifetime_ps": 5.1, "percent_of_heat": 2.6}], "heat_capacity_weighted_anharmonic_linewidth_percent_of_frequency": 2.8, "cubic_forces_at_classical_thermal_displacements_percent_of_harmonic": 24, "four_phonon_percent_of_heat_carrying_phonons_scattering": 8, "tunnelling_percent_of_conductivity": 17}, "ground_state": {"method": "r²SCAN", "program": "dft", "energy_above_hull_meV_per_atom": 0, "magnetic_order": "ferrimagnetic", "kind_of_order_is_decided_in_this_method": false}, "notes_on_the_results": {"notes": ["The force constants were fitted to the forces in 50 randomly displaced supercells, without the long-range forces of Born charges, which couldn't be calculated.", "The forces are those of the ferrimagnetic state that was calculated, at 0 K. Its spins then have less symmetry than the crystal, so the fit averages the force constants over their domains, and misses the harmonic forces by 0.7%. Heat that the spins carry is left out, and so is their scattering of phonons. That scattering would lower the lattice's part, above all where the spins are disordered. In our test at 300 K, MnF₂, MnO and MnTe, and NiO and Fe₂O₃ with a U, came out at 0.7 to 1.4 times their measured conductivities, but Cr₂O₃ at 3.4 times.", "The conductivity would be 8% higher without four-phonon scattering, and unchanged in the relaxation-time approximation.", "Our own correction for the longest sound waves, which phono3py's mesh samples poorly, gives 15% of the conductivity.", "The grains' walls are taken to scatter every phonon. The conductivity in grains includes 0.20 W/(m K) of tunnelling, which was calculated again with the walls' scattering added to the modes' widths.", "Tunnelling isn't calculated again for the mean values without four-phonon scattering and with one isotope of each element, but is held at 0.20 W/(m K).", "By the fitted force constants, the lowest optical mode at Γ is 66 cm⁻¹, with 78% of its kinetic energy on Gd and 16% on Sb; and the lowest mode of the waves that double the cell, at N, is 52 cm⁻¹, moving the atoms mostly across the wavevector, with 55% of its kinetic energy on Gd, 30% on Sb and 16% on Cu. A mode can be low because its atoms are heavy, so these shares needn't show which atom is held most loosely.", "A separate calculation of its harmonic spectrum, by frozen waves, found no imaginary mode at its own wavevectors.", "The remaining notes are on the crystal's structure and ground state.", "The magnetic order is undecided, since the lowest states are too close to rank with confidence.", "The ground state's band edges weren't searched for again with spin–orbit coupling, so its gap with that may be too wide.", "In r²SCAN, a gap as narrow as this crystal's is often half the real one, or less."]}, "run_times": {"this_property": ["Drawing of randomly displaced supercells: 1 s on 4 vCPUs (AMD EPYC).", "r²SCAN single point, 52 runs (spin-polarised): from 91 s (60 atoms, 12 k-points) to 6.7 min (60 atoms, 50 k-points) on 16 vCPUs (AMD EPYC), summing to 3.5 h.", "r²SCAN single point, 2 runs (100 atoms, 36 k-points, spin-polarised): 7.8 to 8.3 min each on 32 vCPUs (AMD EPYC).", "PBEsol single point, 3 runs (20 atoms, spin-polarised): from 23 s (3×3×3 k-mesh) to 76 s (128 k-points) on 4 vCPUs (AMD EPYC), summing to 2.9 min.", "PBEsol relaxation (20 atoms, 4×4×4 k-mesh, spin-polarised, 5 steps): 31 s on 16 vCPUs (AMD EPYC).", "PBEsol single point with band energies, 3 runs (20 atoms, 5×5×5 k-mesh, spin-polarised): from 27 s (bands at 4 k-points) to 39 s (bands at 66 k-points) on 16 vCPUs (AMD EPYC), summing to 96 s.", "phono3py and FourPhonon, phonon Boltzmann transport with three-phonon scattering and randomly sampled four-phonon processes, after a fit of force constants to given forces (20 atoms, 343 three-phonon q-points): 82 s on 16 vCPUs (AMD EPYC).", "Together these used 66 vCPU-hours."]}}